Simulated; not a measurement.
{"formula": "Sr2ZnZrS5", "space_group": "Cmc2_1", "property": "dielectric response", "method": {"name": "r²SCAN perturbation theory, at 0 K", "program": "dft"}, "notes": ["In our tests on crystals that have gaps under 1.5 eV and no Pb or Bi, the electronic permittivity was up to 40% off.", "The indices and the reflectance, at normal incidence, hold well below the gap and above the vibrations, and the polarisability is by Clausius and Mossotti's relation. A single permittivity is a mean over directions, and the single index and the reflectance follow from the mean electronic permittivity. The principal indices are listed lowest first, and the birefringence is their spread.", "Tensors have x along a and y in the plane of a and b, and a Born tensor is that of the atom at its site's listed position, with a row for each direction of the field. An element's sites are numbered in the structure's order.", "The listed frequencies are harmonic, at Γ and transverse, with each degenerate set given once. Stability away from Γ wasn't calculated.", "The static permittivity is for a cell that keeps its shape, so it leaves out any part from a piezoelectric strain.", "The remaining notes are on the crystal's structure and ground state.", "The gap in r²SCAN is typically 20 to 30% too narrow, by our tests."], "caution": "Some of these results are doubtful; see the notes after them.", "structure": {"cell": {"a": 3.896, "b": 17.251, "c": 12.275}, "sites": [["Sr", "4a", 0, 0.1079, 0], ["Sr", "4a", 0, 0.1251, 0.371], ["Zn", "4a", 0, 0.4451, 0.237], ["Zr", "4a", 0, 0.2106, 0.6656], ["S", "4a", 0, 0.0595, 0.6343], ["S", "4a", 0, 0.2851, 0.0246], ["S", "4a", 0, 0.3045, 0.3075], ["S", "4a", 0, 0.3546, 0.6798], ["S", "4a", 0, 0.4999, 0.4029]], "relaxed_in": "r²SCAN", "starting_structure": "a calculated one from the Alexandria database"}, "values": {"static_permittivity": 25.2, "electronic_permittivity": 6.0, "ionic_permittivity": 19.2, "refractive_index": 2.45, "principal_refractive_indices": [2.329, 2.445, 2.567], "birefringence": 0.238, "reflectance_below_the_gap": 0.176, "electronic_polarisability_Å3_per_formula_unit": 30.8, "static_permittivity_tensor": [[43.2, 0, 0], [0, 15.7, 0], [0, 0, 16.7]], "electronic_permittivity_tensor": [[6.59, 0, 0], [0, 5.98, 0], [0, 0, 5.42]], "born_charges_e": [{"site": "Sr1", "mean": 2.66, "tensor": [[2.34, 0, 0], [0, 2.85, 0.53], [0, 0.35, 2.8]]}, {"site": "Sr2", "mean": 2.61, "tensor": [[2.39, 0, 0], [0, 2.65, -0.53], [0, 0.02, 2.8]]}, {"site": "Zn", "mean": 1.79, "tensor": [[2.05, 0, 0], [0, 1.72, 0.45], [0, 0.35, 1.61]]}, {"site": "Zr", "mean": 5.09, "tensor": [[7.14, 0, 0], [0, 5.02, 0.12], [0, -0.14, 3.1]]}, {"site": "S1", "mean": -2.22, "tensor": [[-2.24, 0, 0], [0, -2.96, -0.13], [0, 0.02, -1.46]]}, {"site": "S2", "mean": -2.66, "tensor": [[-4.05, 0, 0], [0, -1.36, 0.05], [0, -0.06, -2.55]]}, {"site": "S3", "mean": -2.6, "tensor": [[-3.69, 0, 0], [0, -1.81, -0.03], [0, -0.05, -2.31]]}, {"site": "S4", "mean": -2.44, "tensor": [[-1.89, 0, 0], [0, -3.43, -0.06], [0, -0.05, -1.99]]}, {"site": "S5", "mean": -2.23, "tensor": [[-2.03, 0, 0], [0, -2.68, -0.08], [0, -0.12, -1.99]]}], "infrared_active_frequencies_cm-1": [52, 60, 60, 61, 66, 80, 84, 89, 90, 101, 107, 111, 111, 118, 123, 143, 144, 159, 181, 186, 190, 209, 213, 215, 222, 225, 232, 238, 245, 247, 248, 268, 272, 283, 293, 302, 303, 308, 327, 328, 339, 357], "permittivity_that_each_adds": [1.35, 0.21, 0.0, 5.86, 0.05, 0.14, 0.67, 0.3, 0.82, 0.0, 0.14, 0.07, 0.26, 0.24, 0.32, 0.08, 4.78, 0.08, 0.15, 0.0, 0.04, 1.17, 0.2, 0.59, 0.02, 0.15, 0.05, 0.02, 0.14, 0.56, 0.2, 0.01, 0.13, 0.15, 0.0, 0.0, 0.07, 0.04, 0.07, 0.01, 0.05, 0.0], "other_optical_frequencies_cm-1": [49, 73, 80, 96, 156, 193, 213, 227, 302], "highest_polar_longitudinal_frequency_cm-1": 360}, "ground_state": {"method": "r²SCAN", "program": "dft", "energy_above_hull_meV_per_atom": 20, "magnetic_order": "none"}, "notes_on_the_results": {"notes": ["The k-mesh may be coarse for the vibrations. It wasn't refined further, since a small error in their forces would change the static permittivity by under 4%.", "The least direct gap is only 1.26 eV in r²SCAN, whose gaps are usually too narrow, so the electronic permittivity and the figures that grow with it may be too large. In our tests r²SCAN's ε∞ was 7% above measurement in GaAs, but 29% in Cu₂O, whose band edge has d states.", "Of the 19.2 that the ions add to the mean permittivity, 5.86 comes from the vibration at 61 cm⁻¹ (kinetic energy 74% Zr and 19% Sr) and 4.78 from that at 144 cm⁻¹ (83% S). The lowest vibration that adds 0.1 or more is at 52 cm⁻¹ (32% S, 32% Sr, 23% Zr and 14% Zn), and adds 1.35. The polar vibrations' mean frequency, weighted by what each adds and taken over inverse squares, is 82 cm⁻¹.", "The lowest optical vibration's kinetic energy is 80% Zr and 11% S, and the highest one's 68% S and 30% Zn."], "on_the_method": {"known_error": "In our tests against measurements, in r²SCAN, electronic permittivities over 5, in transition metals' compounds, were typically 16% too high (12 crystals), and static ones from 20 to 40 were 16% off (20, mostly measured at room temperature)."}}, "run_times": {"this_property": ["r²SCAN DFPT Γ-point phonons, permittivity and Born charges with their ground state (18 atoms, 81 k-points, further k-points of its own for the field's response): 2.3 min on 16 vCPUs (AMD EPYC)."]}}